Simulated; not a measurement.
{"conductor": "Ta2Si (CuAl2 type)", "space_group": "I4/mcm (140)", "shape": "a free-standing (100) film with both faces ending in Si", "atoms_in_the_bare_cut's_repeat": "Ta4Si4", "nominal_thickness_nm_at_r²SCAN's_lattice": 0.41, "series": ["The (100) films of Ta2Si (CuAl2 type) with both faces ending in Si"], "about": "The ballistic conductance counts the channels that are open along the current, with the atoms at rest. It's the most that this perfect periodic structure could pass, with ideal contacts, and isn't a resistivity: a real line conducts far less once it's longer than a mean free path, and roughness can scatter its surface's states most.", "method": "Plane-wave PAW DFT in VASP, in r²SCAN, PBEsol, RPBE and PBEsol+SOC, at 450 eV, with the datasets Si and Ta_pv, about 15 Å of vacuum and no dipole correction. The structure is r²SCAN's, and in PBEsol and RPBE it's scaled evenly to that method's own bulk volume, without being relaxed again. PBEsol+SOC adds spin–orbit coupling to PBEsol's converged potential, without further self-consistency. The self-consistent run, which gives the work function, has a Gaussian smearing of 0.06 eV, and k-points that span 60 Å or more. In its fixed potential we took the bands and their slopes at 544 k-points in r²SCAN, on a mesh that is 3 times as fine near the Fermi level. Our own script then continued each level linearly across its cell of that mesh, found the chemical potential at 300 K, and averaged the number of open channels over the electrons' energies. The bulk's values are calculated likewise, along the same direction. The nominal thickness is that of a layer that holds the conductor's atoms at the bulk's mean volume for an atom. The excess energy is at 0 K, over as much of the bulk crystal as its atoms make, with the rest as diamond Si. That is a lower bound, as the conductor may form a richer compound before it can stand beside that element. 1 fΩ m² is 10⁻¹⁵ Ω m², and one quantum is 77.5 µS.", "structure_found_by": "It's a flat cut through the crystal. It keeps r²SCAN's bulk lattice along its plane, in the shortest repeat. PBEsol relaxed all its atoms, both as cut and from a shaken start with no symmetry. The shaken one ended no lower, to within 5 meV, so r²SCAN then relaxed the other. Longer repeats and other packings weren't searched, so it needn't be the lowest form, and a real film might reconstruct or break up. r²SCAN's relaxation has 0.1 eV of smearing, and k-points that span 40 Å or more. With those it also tried a start with parallel moments and one with mixed signs. No moment of 0.1 μB stayed that lowers the cell by 3 meV, so the final runs start with no spin.", "tests": "Our sums gave free electrons' exact conductance within 1% in one, two and three dimensions, but they can miscount at a node or a small gap, usually upwards, unless the mesh there is very fine. Several metals' bulk conductances are within about 1% of those that a second code, our DFT code, gave by another method, and CoSi's and CuAl2's within 3%. A finer mesh moved most tested bulks' by at most about 1%. In seven films, of Cu, Ru, Mo, NiAl, MoP, CoSi and NbAs, a cutoff of 600 eV, 5 Å more vacuum, denser k-points or a finer mesh for the bands moved r²SCAN's conductance by at most 1.1%, its excess energy by 0.4% and its work function by 0.03 eV (0.7%). ", "lab_check": "The conductance hasn't been checked against measurements. The work functions missed our check, on 24 clean faces of ten elements, in films of 1.5 nm or more, against Derry, Kern and Worth's recommended values (as arXiv:1902.07811 quotes them). On average r²SCAN's were 0.28 eV (5.9%) off, PBEsol's 0.20 eV (4.2%) and RPBE's 0.41 eV (8.7%), mostly too low, where our mark was 5%. Their changes between faces were 38 to 43% off, against a mark of 35%, though about 89% had the right sign.", "results": {"r²SCAN": {"ballistic_conductance_along": {"[001]": {"in_quanta_of_2e2_over_h_per_nm_of_width": 4.54, "per_area_of_the_cross_section_per_fOhm_m2": 0.856, "the_bulk's_per_fOhm_m2": 0.518, "over_the_bulk's": 1.65, "quanta_with_the_chemical_potential_shifted_by_eV": {"-0.2": 4.78, "-0.1": 4.62, "+0.1": 3.76, "+0.2": 3.84}, "conductivity_over_the_bulk's_if_all_states_had_one_lifetime": 1.83}, "[010]": {"in_quanta_of_2e2_over_h_per_nm_of_width": 2.83, "per_area_of_the_cross_section_per_fOhm_m2": 0.533, "the_bulk's_per_fOhm_m2": 0.412, "over_the_bulk's": 1.3, "quanta_with_the_chemical_potential_shifted_by_eV": {"-0.2": 2.68, "-0.1": 2.37, "+0.1": 2.49, "+0.2": 2.63}, "conductivity_over_the_bulk's_if_all_states_had_one_lifetime": 0.974}}, "density_of_states_at_the_chemical_potential_per_eV_and_atom_of_the_conductor": 0.88, "the_bulk's_density_of_states": 0.48, "work_function_eV": 4.7, "excess_energy_eV_per_atom": 1.141, "excess_energy_per_nominal_surface_J_m2": 2.34}, "PBEsol": {"lengths_scaled_by": 0.9956, "ballistic_conductance_along": {"[001]": {"in_quanta_of_2e2_over_h_per_nm_of_width": 4.73, "per_area_of_the_cross_section_per_fOhm_m2": 0.896, "the_bulk's_per_fOhm_m2": 0.501, "over_the_bulk's": 1.79, "quanta_with_the_chemical_potential_shifted_by_eV": {"-0.2": 4.96, "-0.1": 4.87, "+0.1": 4.03, "+0.2": 4.2}, "conductivity_over_the_bulk's_if_all_states_had_one_lifetime": 1.95}, "[010]": {"in_quanta_of_2e2_over_h_per_nm_of_width": 3.11, "per_area_of_the_cross_section_per_fOhm_m2": 0.588, "the_bulk's_per_fOhm_m2": 0.395, "over_the_bulk's": 1.49, "quanta_with_the_chemical_potential_shifted_by_eV": {"-0.2": 2.91, "-0.1": 2.78, "+0.1": 2.78, "+0.2": 3.33}, "conductivity_over_the_bulk's_if_all_states_had_one_lifetime": 1.28}}, "density_of_states_at_the_chemical_potential_per_eV_and_atom_of_the_conductor": 0.896, "the_bulk's_density_of_states": 0.499, "work_function_eV": 4.7, "excess_energy_eV_per_atom": 1.148, "excess_energy_per_nominal_surface_J_m2": 2.38}, "RPBE": {"lengths_scaled_by": 1.009, "ballistic_conductance_along": {"[001]": {"in_quanta_of_2e2_over_h_per_nm_of_width": 4.56, "per_area_of_the_cross_section_per_fOhm_m2": 0.852, "the_bulk's_per_fOhm_m2": 0.497, "over_the_bulk's": 1.72, "quanta_with_the_chemical_potential_shifted_by_eV": {"-0.2": 4.84, "-0.1": 4.83, "+0.1": 3.76, "+0.2": 4.01}, "conductivity_over_the_bulk's_if_all_states_had_one_lifetime": 1.91}, "[010]": {"in_quanta_of_2e2_over_h_per_nm_of_width": 2.88, "per_area_of_the_cross_section_per_fOhm_m2": 0.538, "the_bulk's_per_fOhm_m2": 0.401, "over_the_bulk's": 1.34, "quanta_with_the_chemical_potential_shifted_by_eV": {"-0.2": 2.82, "-0.1": 2.7, "+0.1": 2.5, "+0.2": 2.9}, "conductivity_over_the_bulk's_if_all_states_had_one_lifetime": 1.07}}, "density_of_states_at_the_chemical_potential_per_eV_and_atom_of_the_conductor": 0.924, "the_bulk's_density_of_states": 0.529, "work_function_eV": 4.57, "excess_energy_eV_per_atom": 1.004, "excess_energy_per_nominal_surface_J_m2": 2.03}, "PBEsol+SOC": {"lengths_scaled_by": 0.9956, "ballistic_conductance_along": {"[001]": {"in_quanta_of_2e2_over_h_per_nm_of_width": 4.23, "per_area_of_the_cross_section_per_fOhm_m2": 0.801, "the_bulk's_per_fOhm_m2": 0.324, "over_the_bulk's": 2.47, "quanta_with_the_chemical_potential_shifted_by_eV": {"-0.2": 4.63, "-0.1": 3.44, "+0.1": 3.84, "+0.2": 4.03}, "conductivity_over_the_bulk's_if_all_states_had_one_lifetime": 2.34}, "[010]": {"in_quanta_of_2e2_over_h_per_nm_of_width": 3.02, "per_area_of_the_cross_section_per_fOhm_m2": 0.572, "the_bulk's_per_fOhm_m2": 0.257, "over_the_bulk's": 2.22, "quanta_with_the_chemical_potential_shifted_by_eV": {"-0.2": 3.01, "-0.1": 2.45, "+0.1": 2.89, "+0.2": 3.59}, "conductivity_over_the_bulk's_if_all_states_had_one_lifetime": 1.89}}, "density_of_states_at_the_chemical_potential_per_eV_and_atom_of_the_conductor": 0.924, "the_bulk's_density_of_states": 0.335}}, "agreement_on_the_conductance_per_area": {"[001]": {"range_across_methods_as_percent_of_their_mean": 11, "it_is": "above the bulk's in every method"}, "[010]": {"range_across_methods_as_percent_of_their_mean": 10, "it_is": "above the bulk's in every method"}}, "inside_the_film": {"about": "In r²SCAN. The shares of the conductance along [001] weigh each state by its projections on the atoms' spheres, which favour d orbitals.", "layers": 4, "spacings_of_the_top_layers_in_the_bulk_and_here_A": [[1.01, 1.152], [1.066, 0.86], [1.01, 1.152]], "percent_of_the_conductance_by_layer_from_the_top": [["Si2", 11.4], ["Ta2", 38.6], ["Ta2", 38.6], ["Si2", 11.4]]}, "structure_in_r²SCAN": {"repeat_A": [[5.0566, 0.0, 0.0], [0.0, 6.17, 0.0]], "currents'_directions": {"[001]": [1.0, 0.0, 0.0], "[010]": [0.0, -1.0, 0.0]}, "atoms_A": [["Si", 3.792, 3.085, 7.468], ["Si", 6.321, 3.085, 7.468], ["Ta", 7.585, 5.09, 8.62], ["Ta", 5.057, 1.08, 8.62], ["Ta", 5.057, 4.165, 9.48], ["Ta", 7.585, 2.005, 9.48], ["Si", 6.321, 0.0, 10.632], ["Si", 3.792, 0.0, 10.632]]}, "run_times": ["r²SCAN relaxation of a bulk crystal, in VASP, 4 runs (2 to 6 atoms): 14 to 229 s each on 16 vCPUs (AMD EPYC, Intel Xeon).", "r²SCAN bands of a bulk crystal, in VASP (6 atoms): 368 s on 32 vCPUs (Intel Xeon).", "PBEsol relaxation of a bulk crystal, in VASP, 4 runs (2 to 6 atoms): 5 to 175 s each on 16 vCPUs (Intel Xeon).", "PBEsol bands of a bulk crystal, in VASP (6 atoms): 208 s on 32 vCPUs (Intel Xeon).", "RPBE relaxation of a bulk crystal, in VASP, 4 runs (2 to 6 atoms): 10 to 297 s each on 16 vCPUs (AMD EPYC, Intel Xeon).", "RPBE bands of a bulk crystal, in VASP (6 atoms): 155 s on 32 vCPUs (AMD EPYC).", "PBEsol bands with spin–orbit coupling of a bulk crystal, in VASP (6 atoms): 788 s on 32 vCPUs (Intel Xeon).", "PBEsol relaxation of a film, in VASP, 2 runs (8 atoms): 108 to 274 s each on 16 vCPUs (AMD EPYC).", "r²SCAN relaxation of a film, in VASP (8 atoms): 443 s on 16 vCPUs (AMD EPYC).", "r²SCAN single point of a film, in VASP, 2 runs (8 atoms): 335 to 368 s each on 16 vCPUs (Intel Xeon).", "r²SCAN bands of a film, in VASP (8 atoms): 3,605 s on 16 vCPUs (Intel Xeon).", "r²SCAN single point of a bulk crystal, in VASP, 2 runs (2 to 6 atoms): 27 to 521 s each on 16 vCPUs (AMD EPYC).", "PBEsol bands of a film, in VASP (8 atoms): 1,558 s on 16 vCPUs (AMD EPYC).", "PBEsol single point of a bulk crystal, in VASP, 2 runs (2 to 6 atoms): 9 to 141 s each on 16 vCPUs (Intel Xeon).", "RPBE bands of a film, in VASP (8 atoms): 1,735 s on 16 vCPUs (AMD EPYC).", "RPBE single point of a bulk crystal, in VASP, 2 runs (2 to 6 atoms): 9 to 164 s each on 16 vCPUs (AMD EPYC).", "PBEsol bands with spin–orbit coupling of a film, in VASP (8 atoms): 5,826 s on 16 vCPUs (Intel Xeon)."]}